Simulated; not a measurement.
{"formula": "Pd8In2S", "space_group": "P4/mmm", "property": "plasma frequency and Fermi velocity", "method": {"name": "r²SCAN", "program": "The DFT code and BoltzTraP2 26.3.1", "known_error": "In our tests on 28 metals, its plasma frequencies missed the measured ones by 13% in the median and were mostly too high, most of all in the magnets Fe and FeSn, at 1.7 and 2.6 times the measured."}, "notes": ["BoltzTraP2 interpolated the bands from 288 irreducible k-points. The sums over the Fermi surface are at 300 K, without spin–orbit coupling. The plasma frequency is Drude's, unscreened. All electrons are taken to have one mean free path λ, which isn't calculated. Correlations that make electrons heavier are left out."], "values": {"plasma_frequency_eV": 3.02, "rms_fermi_velocity_1e5_m_per_s": 4.23, "resistivity_times_mean_free_path_1e-16_ohm_m2": 25.6, "lowest_plasma_frequency_eV": 2.74, "highest_plasma_frequency_eV": 3.15, "resistivity_times_mean_free_path_along_best_axis_1e-16_ohm_m2": 21.8, "resistivity_times_mean_free_path_along_worst_axis_1e-16_ohm_m2": 39.4}, "structure": {"cell": {"a": 3.987, "c": 10.949}, "sites": [["Pd", "2e", 0, 0.5, 0.5], ["Pd", "2g", 0, 0, 0.3158], ["Pd", "4i", 0, 0.5, 0.1322], ["In", "2h", 0.5, 0.5, 0.3194], ["S", "1a", 0, 0, 0]], "relaxed_in": "r²SCAN", "starting_structure": "a calculated one, made by putting other elements into a structure from the Materials Project or the Crystallography Open Database and relaxing it with the learned potential PET-OMat"}, "ground_state": {"method": "r²SCAN", "program": "dft", "energy_above_hull_meV_per_atom": 5, "magnetic_order": "none"}, "notes_on_the_results": {"notes": ["The plasma frequency is 3.15 eV in the ab plane and 2.74 along c, with a root mean square of 3.02. On their own k-mesh, these sums have 0.31 states per eV and atom at the Fermi level.", "The resistivity times λ is 21.8 × 10⁻¹⁶ Ω m² in the ab plane and 39.4 along c, with a harmonic mean of 25.6."]}, "run_times": {"this_property": ["r²SCAN single point with band energies (11 atoms, 256 k-points, bands at 50 k-points): 21 s on 4 vCPUs (AMD EPYC).", "r²SCAN single point with band energies, 4 runs (11 atoms, 256 k-points): from 11 s (bands at 126 k-points) to 21 s (bands at 320 k-points) on 16 vCPUs (AMD EPYC), summing to 65 s.", "BoltzTraP2, band interpolation and Boltzmann transport, 3 runs (11 atoms, 7 bands): from 3 s (50 irreducible k-points) to 4 s (288 irreducible k-points) on 4 vCPUs (AMD EPYC), summing to 11 s.", "Together these used 19 vCPU-minutes."]}}